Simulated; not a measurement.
{"formula": "RbAu2Pb2", "space_group": "C2/m", "property": "orbital make-up of the electronic states", "method": {"name": "r²SCAN, with Löwdin's projections of the states", "program": "our DFT code", "known_error": "In our tests on 61 crystals, our DFT code and VASP agreed within 0.05 eV on a centre and 1 point on a share nine times in ten, but another choice of orbitals often changes a share by 10 to 60% of itself, and typically moves a centre by 0.1 eV, or by 0.3 for an early metal's d and 0.7 for a metal's p."}, "notes": ["Our DFT code projects the states on free atoms' orbitals, made orthogonal by Löwdin's method, and our own script averages over energy, so counts and shares are approximate.", "A shell's centre is the mean energy of the middle 80% of its filled states, over all its element's atoms, and its marks are the means around their 10% and 90% points. Its count includes its share of the bonds, so a formally empty shell has one too.", "Energies are from the Fermi level, and states are counted down to −12 eV, or −17 for Rb 4p, Pb 6s and Pb 6p. A shell may have gaps between its marks, so its centre is a mean and needn't be a level. Weight in a distant band can pull a mark far out, and the centre too.", "Densities of states are of both spins, and are converged to about 5%, except beside narrow peaks and in dips. Those at the Fermi level are averaged over about 0.1 eV, so beside a steep edge they take in its tail.", "The empty d shell of Rb isn't projected on, though those of Ca, Sr and Ba are. So the other atoms' figures take in part of that weight, and can read up to about a fifth higher than they would beside one of those three.", "The rest of the states lies in shells that aren't named, such as most elements' outer s, or in no orbital, as between the atoms. Most metals' empty p shells aren't projected on, so their neighbours' counts and shares take in part of that weight.", "These states are calculated without spin–orbit coupling, which would split Au 5d, Pb 6p and Rb 4p."], "structure": {"cell": {"a": 12.424, "b": 4.755, "c": 5.486, "beta": 107.54}, "sites": [["Rb", "2a", 0, 0, 0], ["Au", "4i", 0.2535, 0, 0.8564], ["Pb", "4i", 0.3421, 0, 0.4243]], "relaxed_in": "r²SCAN", "starting_structure": "a calculated one from the Open Quantum Materials Database"}, "values": {"filled_shells": {"Rb 4p": {"electrons_per_atom": 6.0, "centre_eV": -12.29, "lower_mark_eV": -12.4, "upper_mark_eV": -12.2}, "Au 5d": {"electrons_per_atom": 9.7, "centre_eV": -4.51, "lower_mark_eV": -5.6, "upper_mark_eV": -3.4}, "Pb 6s": {"electrons_per_atom": 1.8, "centre_eV": -8.47, "lower_mark_eV": -10.1, "upper_mark_eV": -3.0}, "Pb 6p": {"electrons_per_atom": 2.6, "centre_eV": -2.52, "lower_mark_eV": -6.1, "upper_mark_eV": -0.4}}, "states_at_the_fermi_level_per_eV_per_atom": 0.32, "mean_states_per_eV_per_atom_in_ranges_from_the_fermi_level": {"−1.5 to 0 eV": 0.4, "−0.3 to 0 eV": 0.32, "0 to 0.3 eV": 0.37, "0 to 1.5 eV": 0.36}, "shares_at_the_fermi_level_percent": {"Pb 6p": 72, "Au 5d": 9, "Pb 6s": 3, "the rest": 16}, "states_at_the_fermi_level_per_eV_per_atom_of_its_element": {"Au 5d": 0.074, "Pb 6s": 0.021, "Pb 6p": 0.57}}, "ground_state": {"method": "r²SCAN", "program": "our DFT code", "energy_above_hull_meV_per_atom": 0, "magnetic_order": "none"}, "notes_on_the_results": {"notes": ["Within 1.5 eV of the Fermi level the density of states, per eV and atom and averaged over about 0.1 eV, is highest (0.49) at −0.60 eV. Within 1.5 eV of the Fermi level it is lowest (0.32) at −0.05 eV."]}, "run_times": {"this_property": ["Our DFT code, r²SCAN single point with density of states (5 atoms, 448 k-points, 2,925-point k-mesh for the density of states): 22 s on 16 vCPUs (AMD EPYC)."]}}